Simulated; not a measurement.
{"film": "amorphous InGaZnO₄", "defect": "an oxygen vacancy", "method": "Plane-wave PAW DFT in VASP 6.6.1, with the potentials In_d, Ga_d_GW, Zn, O and H, at 450 eV, in a periodic amorphous cell of about 72 metal atoms, made self-consistent at the one k-point (¼, ¼, ¼). Each run begins with a rough one in PBEsol, which in a charged cell gives a BRMIX warning, as it starts from neutral atoms. Every run is a single point at a structure that r²SCAN relaxed in our DFT code, in a cell that a learned potential had quenched. A defect's structure is a minimum from a search about one site. It needn't be the lowest there, nor its charge the stable one. The cell has one defect for about 100 O, and a uniform background cancels any charge. Its O are matched to the perfect film's by the least movement, which also names any vacant site, and a distance from the defect is from the nearest of that site and its H. r²SCAN and LAK are meta-GGAs, and HSE06 is a screened hybrid. A shift is a core electron's binding energy, as XPS sees it, less its element's mean in the perfect cell. An initial-state shift has no hole, and is that of the depth of r²SCAN's 1s level, for the metals too. A shift with the hole comes from the cost in total energy of taking an electron from one atom's O 1s, In 3d, Ga 2p or Zn 2p shell and out of the cell, while the valence electrons relax, without spin, and the atoms and the other core electrons are held. That cost less the 1s level's depth is set against its mean over eight O, or two atoms of that metal, drawn at random from the perfect cell, and the difference is added to the initial-state shift. A defect's cell is aligned with the perfect one on the levels of the half of the atoms that lie furthest from the defect. The atoms described are any hydroxyl's O, the nearest metal to any H on metal and, where electrons are trapped, the nearby metal or pair of metals whose spheres gain most s electrons in r²SCAN. Beside an H, those must also match the metals that hold the electrons in our DFT code. If that leaves no O or no metal, the most changed one is added, which is that within 4 Å whose 1s level the defect moves most, up or down. In, Ga and Zn count as bonded to O within 2.65, 2.35 and 2.5 Å, and to H within 2.45, 2.2 and 2.25, and H to O within 1.3.", "film's_making": "The film is modelled by 8 cubic, periodic and stoichiometric cells of 168 atoms, with no surface and no hydrogen of their own. A learned potential cooled each from a melt, at 10 K/ps from 1,900 to 700 K, at no pressure. r²SCAN relaxed the cells to zero pressure, though a cube keeps a shear stress of about 1 GPa, and aged them: it put a vacancy (neutral, and +2) or a proton at each O, or a hydride beside each metal atom, relaxed, undid that and relaxed again, and kept any form that was over 0.04 eV lower with no O–O or metal–metal bond. A wider search can still find lower ones. A sputtered or ALD film isn't made so, and its structure may differ.", "known_errors": "An initial-state shift can have the wrong sign beside a defect: in our first 450 or so defects, r²SCAN's hole added 0.4 to 1.0 eV at a hydroxyl, and took 0.3 to 1.0 eV from a metal with trapped electrons, 0.2 ± 0.1 from a hydride's metal and 0.1 ± 0.2 from an O beside a vacancy. Beside a charged defect that was alone, with no free carriers, the shifts would be roughly 0.2 eV higher for each positive charge and lower for each negative one, which can be 100% of them, and that isn't added. The few drawn atoms leave the zero of the shifts with a hole unsure by about 0.04 eV, or 8% of a shift of 0.5 eV. In five defects' cells, a cutoff of 600 eV or four k-points moved r²SCAN's shifts by at most 0.01 eV, or 2% of their mean size. Between gases, such shifts were within about 5% of those of PySCF with all electrons, though each metal had only two or three gases. No larger cell was tried, and no second code has repeated a film.", "lab_check": "Against hydroxyls' measured O 1s shifts in eight crystalline hydroxides and oxyhydroxides, r²SCAN's were 14% (0.16 eV) off on average, mostly too small, which passes our bar of 25%. LAK's and HSE06's were 12% off. In amorphous InGaZnO₄, ZnGa₂O₄ and ZnAl₂O₄, seven separations of O 1s from a metal's line, less the same in that metal's own oxide, were 92% (0.23 eV) off in r²SCAN, which misses that bar, though the sources themselves scatter by 0.1 to 0.3 eV. The shifts of metal–metal bonds in GaSe and InSe had the right sign and were 33% too small, but are too few for a test. No shift at a vacancy or a hydride was checked.", "series": "XPS shifts: oxygen vacancies in amorphous InGaZnO₄", "cell": {"name": "cell 1, site 98", "atoms_with_no_defect": "In24 Ga24 Zn24 O96", "side_Å": 12.93, "film's_density_g/cm³": 5.84}, "charge": "+2", "metals_about_the_vacant_site_in_the_perfect_film": "In2GaZn", "atoms_within_4_Å_of_the_defect_or_described_below,_by_their_numbers_in_this_cell,_xyz_in_Å": "the vacant site: 0.00 0.00 0.00; O 98: 0.77 -0.04 -1.63; Ga 31: -0.97 0.57 -1.72; O 79: 1.32 -0.13 1.81; In 19: 1.06 1.86 1.15; O 110: -2.30 0.68 -0.42; Zn 50: -2.25 -0.24 1.34; In 4: 1.97 -1.85 0.65; Zn 59: 2.70 0.54 -1.53; O 151: 2.09 2.27 -0.69; O 141: -0.70 2.36 -2.00; O 96: 1.12 -2.91 -0.91; O 118: -1.57 -1.72 2.28; O 156: -0.73 2.99 1.11; In 15: 0.56 -1.70 -2.88; O 131: -1.57 -0.49 -3.09; O 125: 3.38 -0.88 -0.49; Zn 61: -2.33 2.90 -0.09; Ga 41: 1.02 3.05 -1.99; Ga 36: -0.02 -2.15 3.19; O 92: -2.49 1.04 2.77", "about_this_form": ["The film doesn't go back once this defect is undone, so its changes include a lasting rearrangement."], "atoms": [{"line": "O 1s of atom 110", "is": "the most changed O within 4 Å", "neighbours_(and_how_many_O_each_metal_has)": "Ga at 1.86 Å (4 O), Zn at 1.98 Å (4 O), Zn at 2.24 Å (4 O), In at 2.25 Å (5 O)", "from_the_defect_Å": 2.43, "in_the_perfect_film": "Ga at 1.95 Å (4 O), Zn at 2.04 Å (4 O), Zn at 2.07 Å (5 O), In at 2.10 Å (5 O)", "moved_from_there_Å": 0.23, "initial-state_shift_in_r²SCAN_eV": 0.73, "of_which_the_change_from_the_perfect_film_eV": 0.56, "shift_with_the_hole_eV": {"r²SCAN": 0.65, "LAK": 0.66, "HSE06": 0.67}}, {"line": "Ga 2p of atom 41", "is": "the most changed metal within 4 Å", "neighbours": "O at 1.83, 1.85, 1.85 and 1.92 Å; nearest metal Zn at 3.05 Å", "from_the_defect_Å": 3.78, "in_the_perfect_film": "O at 1.84, 1.84, 1.86 and 1.87 Å; nearest metal Zn at 3.09 Å", "moved_from_there_Å": 0.16, "initial-state_shift_in_r²SCAN_eV": 0.29, "of_which_the_change_from_the_perfect_film_eV": 0.35, "shift_with_the_hole_eV": {"r²SCAN": 0.28, "LAK": 0.28, "HSE06": 0.31}}], "other_atoms_within_4_Å": {"columns": "the atom (and its neighbours), its distance from the defect in Å, its initial-state shift in r²SCAN, and the change in that from the perfect film, in eV", "rows": ["O 98 (InGaZn) 1.81 0.11 0.12", "Ga 31 (4 O) 2.05 0.13 0.18", "O 79 (In3, was In3Zn) 2.25 0.14 0.33", "In 19 (5 O, was 6 O) 2.43 0.47 0.17", "Zn 50 (4 O) 2.63 0.31 0.27", "In 4 (5 O) 2.78 -0.22 0.01", "Zn 59 (4 O) 3.15 -0.04 0.21", "O 151 (In2GaZn) 3.16 0.50 0.15", "O 141 (InGa2, was InGa2Zn) 3.18 0.32 0.17", "O 96 (In3Zn) 3.25 -0.54 -0.06", "O 118 (InGaZn) 3.26 -0.11 0.34", "O 156 (In2Zn2) 3.27 0.40 0.30", "In 15 (6 O) 3.39 -0.10 0.17", "O 131 (InGaZn2) 3.50 0.08 0.16", "O 125 (In2Zn) 3.53 -0.46 -0.18", "Zn 61 (4 O, was 5 O) 3.72 -0.03 0.14", "Ga 36 (4 O) 3.84 0.19 0.25", "O 92 (InGaZn2, was InZn3) 3.86 -0.13 0.09"]}, "initial-state_shifts_in_r²SCAN_of_the_cell's_95_O": {"mean_change_from_the_perfect_film_of_the_11_within_4_Å_eV": 0.18, "greatest_eV": {"here": 0.96, "at_the_same_sites_in_the_perfect_film": 0.9}, "number_over_+0.8_eV": {"here": 3, "at_the_same_sites_in_the_perfect_film": 1}}, "rough_addition_to_the_shifts_beside_the_defect_if_it_were_alone,_with_no_background_or_free_carriers,_as_a_point_charge_in_the_film's_calculated_static_permittivity_eV": 0.4, "mean_seconds_for_one_hole_on_16_vCPUs,_with_the_last_two_starting_from_r²SCAN's_orbitals": {"the start in PBEsol": 246, "r²SCAN": 390, "LAK": 522, "HSE06": 2662}, "run_times": ["r²SCAN ground state, with core levels and field gradients, in VASP, 2 runs (167 to 168 atoms): 577 to 651 s each on 16 vCPUs (AMD EPYC, Intel Xeon).", "single points with a core hole in r²SCAN, then LAK, then HSE06, in VASP, 2 runs (167 atoms): 3,613 to 4,029 s each on 16 vCPUs (AMD EPYC).", "LAK ground state, with core levels and field gradients, in VASP (167 atoms): 595 s on 16 vCPUs (AMD EPYC).", "HSE06 ground state, with core levels and field gradients, in VASP (167 atoms): 3,356 s on 16 vCPUs (AMD EPYC)."]}